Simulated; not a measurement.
{"formula": "Ba3GeO", "space_group": "I4/mcm", "property": "spin–orbit splittings at the band edges", "method": {"name": "r²SCAN with spin–orbit coupling", "program": "dft", "known_error": "In our tests on 11 semiconductors with no atom heavier than tellurium, r²SCAN's split-off energies were typically 5% under the measured ones (in Carrier and Wei, arXiv:cond-mat/0403409), while its gaps are usually too narrow, and its spin splittings have had only one test against measurement (Sakano et al., arXiv:1205.3005)."}, "notes": ["The bands, and so the gap, were made self-consistent with spin–orbit coupling, with no atom moved.", "The crystal has an inversion, which with time reversal keeps every level twofold, so no band's spins are split."], "caution": "Some of these results are doubtful; see the notes after them.", "structure": {"cell": {"a": 7.524, "c": 10.747}, "sites": [["Ba", "4a", 0, 0, 0.25], ["Ba", "8h", 0.1987, 0.6987, 0], ["Ge", "4b", 0, 0.5, 0.25], ["O", "4c", 0, 0, 0]], "relaxed_in": "r²SCAN+rVV10", "starting_structure": "a calculated one from the Open Quantum Materials Database"}, "values": {"r²SCAN_gap_without_the_coupling_eV": 0.19, "r²SCAN_gap_with_the_coupling_eV": 0.16, "valence_top_at": "Γ", "conduction_bottom_at": "Γ", "valence_spin_splitting_meV": 0, "valence_spin_splitting_coefficient_α_eV_Å": 0, "conduction_spin_splitting_meV": 0, "conduction_spin_splitting_coefficient_α_eV_Å": 0}, "measured": ["Measured on Ba3GeO (orthorhombic inverse perovskite, Pnma): band gap 0.58 eV (ceramic, 300 K, diffuse reflectance).", "Measured on Ba3GeO (Pnma): optical gap 0.58 eV (at an unstated temperature, by diffuse reflectance, on a polycrystal)."], "ground_state": {"method": "r²SCAN+rVV10", "program": "dft", "energy_above_hull_meV_per_atom": 9, "magnetic_order": "none"}, "notes_on_the_results": {"notes": ["Without the coupling, the valence edge at Γ has three levels within 31 meV. With it, the second pair of levels there lies 27 meV lower than the first, and the third 128 meV lower. The closest fit to one threefold level has a split-off energy of 112 meV. That doesn't count as a value, since without the coupling another level lies only 158 meV beyond them, and may be among those pairs.", "Without the coupling, the conduction edge isn't a threefold level that lies clear of the other bands, so it gets no split-off energy.", "The remaining notes are on the crystal's structure and ground state.", "The crystal lies 9 meV per atom above another structure of this formula, one from the Materials Project in space group Pnma.", "In r²SCAN+rVV10, a gap as narrow as this crystal's is often half the real one, or less."]}, "run_times": {"this_property": ["r²SCAN single point, 2 runs (10 atoms): 6 s (3×3×3 k-mesh) and 8 s (5×5×5 k-mesh) on 4 vCPUs (AMD EPYC).", "r²SCAN single point with band energies, 3 runs (10 atoms, 75 k-points): from 7 s (bands at 10 k-points) to 17 s (bands at 59 k-points) on 4 vCPUs (AMD EPYC), summing to 31 s.", "r²SCAN+SOC single point with band energies (10 atoms, 75 k-points, with a search for the band edges over many further k-points): 14 s on 16 vCPUs (AMD EPYC).", "Together these used 6.7 vCPU-minutes."]}}